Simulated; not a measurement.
{"formula": "Ta13W3", "space_group": "Amm2", "property": "optical response and colour of a metal", "method": {"name": "r²SCAN", "program": "dft", "known_error": "In our tests on 21 metals, its reflectance near 633 nm missed the measured one by 4 percentage points in the median, but by 19 to 28 in copper, TiN and AuAl₂, and in an earlier test by 38 in VN."}, "notes": ["The spectrum is that of independent particles, without local fields or spin–orbit coupling. The free electrons' damping isn't calculated, but taken as 0.1 eV. The transitions between bands are smeared by 0.1 eV, and their lifetimes, which would smooth peaks and dips, are left out.", "A reflectance is a flat surface's at normal incidence, and the colour is that of its mirror reflection in daylight. They and ε are means over polarisations. The film is free-standing and has that mean ε, and the sunlight is AM1.5G. The sphere is far smaller than the wavelength, and a value for a range is a mean over photon energy. The dip is the lowest clear local minimum from 390 to 750 nm, and its place is only rough.", "The lowest plasmon is taken as the first energy at which ε₁ rises through zero with an ε₂ under 2, or under 5 if that zero is sharp. The strongest peak of energy loss can lie far higher. Over 8 eV ε₁ often grazes zero, so the plasmon can be many eV wide, and another zero could have counted. Its energy hasn't been tested against measurement."], "structure": {"cell": {"a": 6.529, "b": 9.27, "c": 9.301}, "sites": [["Ta", "2a", 0, 0, 0], ["Ta", "2a", 0, 0, 0.4907], ["Ta", "2b", 0.5, 0, 0.0009], ["Ta", "4c", 0.2528, 0, 0.7435], ["Ta", "4d", 0, 0.244, 0.2454], ["Ta", "4e", 0.5, 0.2445, 0.2459], ["Ta", "8f", 0.2528, 0.2467, 0.4962], ["W", "2b", 0.5, 0, 0.4926], ["W", "4c", 0.2519, 0, 0.2475]], "relaxed_in": "r²SCAN", "starting_structure": "a calculated one from the Alexandria database"}, "values": {"unscreened_plasma_energy_of_free_electrons_eV": 7.33, "least_unscreened_plasma_energy_over_polarisations_eV": 7.23, "polarisation_of_plasmon_and_onset": "none, as they are those of the mean ε", "lowest_plasmon_eV": 22.79, "interband_onset_eV": null, "reflectance_percent": {"450 nm": 46, "550 nm": 45, "633 nm": 46, "650 nm": 47}, "permittivity_at_633_nm": {"ε1": -0.31, "ε2": 12}, "dip_in_reflectance": {"wavelength_nm": 570, "reflectance_percent": 44}, "interband_ε2": {"0.5 eV": 60, "0.75 eV": 20, "1 eV": 9.7, "1.25 eV": 8.4, "1.5 eV": 8.9, "2 eV": 12, "3 eV": 17, "5 eV": 16}, "plasmonic_quality_−ε1/ε2_at_633_nm": 0.03, "colour_CIELAB": {"L*": 73, "a*": 1, "b*": -1, "C*": 2}, "sunlight_absorbed_by_an_opaque_piece_percent": 34, "daylight_through_a_10_nm_film_percent": 32, "width_of_hyperbolic_range_eV": 0.0, "absorption_of_a_small_sphere_in_water_um2_per_um3": {"400 to 700 nm": 15, "700 to 1350 nm": 5.8}, "mean_interband_ε2_from_800_to_2500_nm": 17}, "ground_state": {"method": "r²SCAN", "program": "dft", "energy_above_hull_meV_per_atom": 23, "magnetic_order": "none"}, "notes_on_the_results": {"notes": ["The free electrons' plasma energy is 7.33 eV (7.5 along a, 7.2 along b and 7.3 along c). The mean ε₁ first rises through zero at 1.98 eV, but with an ε₂ of 12 that is too damped to count as a plasmon. The lowest zero that is sharp, or has little loss, is the plasmon at 22.79 eV.", "Up to 8 eV, the mean ε₂ of the transitions between bands has local peaks of 17 at 3.2 eV and 21 at 5.7 eV. It is already over 1 at 0.3 eV, the lowest energy that is looked at, so no onset is given. A clear window, in which it stays under 1 just above the plasmon, is looked for only where the plasmon lies under 5 eV.", "Between 0.5 and 5 eV, a small sphere of it in water absorbs with its most prominent peak at 1.83 eV, where its cross-section for each volume is 17 μm² per μm³ and ε is −3.3 + 11i for the polarisation that absorbs most. By 5 eV that cross-section has risen further, to 27. The sphere's plasmon needs ε₁ near −3.5 and a small ε₂.", "From 5.53 eV to 5.61 eV, ε₁ is negative for one polarisation and positive for another. But to count as hyperbolic it has to be larger in size than ε₂ in both, and no such range is 0.05 eV wide. Within that stretch it comes nearest at 5.57 eV, where ε is 0.55 + 19i along a, −0.51 + 20i along b and −0.27 + 19i along c."]}, "run_times": {"this_property": ["r²SCAN single point with independent-particle optics (16 atoms, 240 k-points, 120-point k-mesh for the optics, 275 bands, k·p interpolation between the k-points): 1.8 min on 16 vCPUs (AMD EPYC)."]}}